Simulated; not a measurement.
{"material": "amorphous Si₃₈Ti₃₈Hf₂₄ oxide", "family": "amorphous high-κ oxides", "design": {"base": "Ti", "second": "Hf", "second_percent": 24, "third": "Si", "third_percent": 38, "fourth": null, "fourth_percent": 0, "nitrogen": 0}, "nominal_atomic_percent": {"Hf": 8.0, "O": 66.67, "Si": 12.67, "Ti": 12.67}, "method": "One cell of this glass, which learned potentials quenched from the melt and DFT then relaxed. One cell's values scatter about the glass's. Springs kept the hot anions from pairing. So fast a quench leaves more disorder than a real glass has, and the composition may really crystallise or unmix. VASP then calculated the cells in r²SCAN+rVV10 at one k-point, without spin. A cell counts as relaxed if no force is over 0.15 eV/Å. A learned potential proposes how the ions follow a strain or a field, and directions in which it slides are pinned. That can leave one cell's modulus a fifth too high. The moduli are Voigt's averages, an upper bound. Neighbours are counted within 1.32 times the cation's usual distance to its three nearest anions, and their means are over the cations. The mean bond length averages each kind of bond's median. The formation energy is from the elements' crystals and molecules, whose runs had their own cutoff and k-meshes, with no correction. The electrons' responses are plain r²SCAN's. The spectrum is of independent electrons on a finer mesh, with the empty bands raised by HSE06's shift. Tauc's line is fitted where α is 30,000 to 200,000 per cm, and no gap is given where it ends well below the cells' lowest transitions. The index is at 633 nm, from ε∞ in a finite field, with that spectrum's dispersion.", "check_against_measurements": {"summary": "Against measurements on dense films and bulk glasses of oxides and oxynitrides, this method's mean error, and its root-mean-square error in a change, were: density 1% low and 5% (45 cases); Young's modulus 18% low and 21% (29 cases); index 1% high and 3% (34 cases); dielectric constant κ 3% low and 37% (76 cases); Tauc gap 13% low and 23% (31 cases, and 1 with no value). Over amorphous materials of all sorts, they were 1% high and 2% for 50 bond lengths, and 1% high and 13% for 53 coordination numbers. No formation energy or thermal conductivity was compared.", "properties": {"density": {"bar": "met", "least_change_taken_as_resolved": "12%"}, "Young's modulus": {"bar": "missed, with an error in a change of 21% (23% among films), against a bar of 11% and 64% for predicting no change", "least_change_taken_as_resolved": "26%"}, "refractive index": {"bar": "missed, with an error in a change of 4.1% among films, against a bar of 3.5% and 19% for predicting no change", "least_change_taken_as_resolved": "7%"}, "dielectric constant κ": {"bar": "missed, with an error in a change of 37% (45% among films), against a bar of 15% and 90% for predicting no change", "least_change_taken_as_resolved": "57%"}, "Tauc gap": {"bar": "missed, with an error in a change of 23%, against a bar of 9% and 39% for predicting no change", "least_change_taken_as_resolved": "26%"}, "mean bond length": {"bar": "missed, with an error in a change of 2.7% among films, against a bar of 2% and 22% for predicting no change", "least_change_taken_as_resolved": "4%"}, "mean coordination number": {"bar": "missed, with an error in a change of 13% (15% among films), against a bar of 10% and 69% for predicting no change", "least_change_taken_as_resolved": "17%"}}}, "atoms_in_the_cell": {"Hf": 8, "O": 68, "Si": 13, "Ti": 13}, "density_g_per_cm3": 4.475, "youngs_modulus_gpa": 101.082, "mean_coordination": 4.941, "mean_bond_length_angstrom": 1.879, "formation_energy_ev_per_atom": -3.244, "bulk_modulus_gpa": 80.733, "shear_modulus_gpa": 39.139, "failures": [], "structure_from_the_learned_potential": {"cubic_cell_side_angstrom": 10.94, "positions_angstrom": {"Hf": [[10.151, 8.328, 4.627], [2.736, 7.215, 7.447], [2.835, 0.868, 1.148], [7.447, 8.7, 0.946], [4.826, 5.845, 1.984], [0.192, 9.437, 0.851], [9.963, 6.026, 0.155], [0.397, 4.922, 8.288]], "O": [[1.613, 10.316, 10.638], [9.548, 1.775, 5.554], [10.485, 8.08, 10.369], [8.51, 4.08, 4.789], [3.393, 0.717, 4.173], [9.053, 4.924, 2.499], [9.394, 2.011, 9.15], [1.035, 5.76, 10.262], [3.171, 2.677, 7.91], [9.763, 5.896, 9.08], [0.73, 1.269, 4.084], [1.395, 10.511, 5.804], [9.94, 10.281, 4.463], [7.25, 9.264, 10.078], [2.501, 5.181, 8.061], [9.855, 3.956, 0.1], [7.247, 0.482, 8.31], [5.491, 7.579, 4.472], [4.493, 4.645, 3.505], [7.868, 3.096, 7.073], [10.349, 4.019, 6.796], [6.219, 10.12, 1.93], [1.726, 8.999, 8.239], [6.007, 5.026, 0.638], [6.859, 5.697, 3.52], [0.401, 5.72, 1.825], [7.012, 6.288, 6.177], [1.534, 10.498, 2.269], [2.803, 1.634, 10.3], [4.687, 1.5, 1.56], [6.105, 0.786, 3.904], [8.394, 7.014, 0.851], [1.604, 8.439, 4.25], [8.248, 7.794, 4.388], [3.341, 5.682, 0.702], [4.136, 10.102, 8.787], [2.026, 2.4, 2.147], [9.079, 9.951, 1.359], [3.471, 8.808, 6.146], [3.017, 7.465, 9.707], [10.74, 8.361, 2.518], [4.806, 7.482, 7.788], [9.851, 9.901, 8.525], [3.872, 9.336, 3.276], [6.678, 5.839, 9.119], [4.868, 2.579, 5.258], [2.315, 3.384, 4.752], [6.956, 3.15, 2.727], [1.242, 0.8, 8.228], [7.687, 1.21, 0.902], [9.238, 1.278, 2.955], [10.509, 8.643, 6.559], [4.661, 4.586, 6.803], [3.905, 9.841, 0.679], [10.448, 0.94, 0.628], [5.486, 7.828, 1.564], [4.992, 0.106, 6.201], [4.528, 4.364, 9.48], [6.817, 3.245, 9.785], [8.429, 7.793, 8.153], [10.9, 6.315, 4.155], [3.11, 6.796, 3.0], [3.079, 6.334, 5.62], [0.683, 6.75, 7.564], [6.646, 9.053, 7.264], [0.97, 3.113, 9.316], [1.732, 7.809, 0.942], [0.11, 3.654, 3.528]], "Si": [[7.784, 4.342, 3.362], [1.423, 2.7, 3.605], [10.069, 0.916, 4.301], [6.033, 4.643, 10.022], [2.275, 6.568, 10.877], [10.539, 5.102, 3.117], [6.942, 6.883, 4.672], [4.805, 9.306, 1.951], [9.115, 3.274, 6.059], [9.064, 0.663, 1.468], [2.115, 1.961, 8.893], [4.851, 1.033, 4.887], [3.798, 4.177, 8.072]], "Ti": [[3.952, 4.12, 5.101], [2.096, 10.391, 4.069], [6.615, 7.046, 7.767], [3.655, 7.728, 4.585], [2.974, 9.362, 9.924], [4.861, 9.562, 7.192], [10.205, 7.843, 8.407], [10.492, 2.473, 10.423], [1.328, 7.22, 2.775], [7.972, 9.755, 8.489], [7.68, 2.2, 8.608], [6.316, 1.441, 2.216], [0.642, 10.203, 7.376]]}}, "structure_relaxed_by_dft": {"cubic_cell_side_angstrom": 10.914, "positions_angstrom": {"Hf": [[10.15, 8.31, 4.614], [2.741, 7.198, 7.445], [2.822, 0.862, 1.139], [7.424, 8.67, 0.968], [4.819, 5.833, 2.0], [0.183, 9.416, 0.844], [9.941, 5.995, 0.141], [0.395, 4.911, 8.244]], "O": [[1.606, 10.305, 10.607], [9.494, 1.767, 5.543], [10.477, 8.055, 10.334], [8.458, 4.073, 4.773], [3.384, 0.728, 4.17], [9.025, 4.897, 2.476], [9.376, 1.974, 9.084], [1.03, 5.736, 10.22], [3.206, 2.66, 7.875], [9.739, 5.885, 9.041], [0.715, 1.26, 4.085], [1.374, 10.47, 5.792], [9.907, 10.252, 4.441], [7.208, 9.213, 10.061], [2.507, 5.159, 8.032], [9.858, 3.923, 0.058], [7.162, 0.468, 8.327], [5.488, 7.583, 4.474], [4.456, 4.624, 3.505], [7.804, 3.066, 7.068], [10.282, 4.016, 6.779], [6.208, 10.117, 1.93], [1.718, 8.982, 8.23], [6.015, 5.038, 0.659], [6.823, 5.691, 3.494], [0.395, 5.719, 1.815], [7.028, 6.281, 6.156], [1.526, 10.465, 2.264], [2.778, 1.656, 10.276], [4.673, 1.482, 1.553], [6.105, 0.788, 3.898], [8.401, 7.008, 0.853], [1.59, 8.408, 4.256], [8.247, 7.773, 4.343], [3.34, 5.65, 0.706], [4.135, 10.094, 8.782], [2.035, 2.389, 2.16], [9.055, 9.92, 1.352], [3.449, 8.796, 6.147], [3.019, 7.44, 9.677], [10.725, 8.351, 2.517], [4.805, 7.489, 7.773], [9.817, 9.897, 8.529], [3.857, 9.328, 3.288], [6.668, 5.832, 9.111], [4.876, 2.586, 5.27], [2.311, 3.356, 4.781], [6.912, 3.14, 2.693], [1.256, 0.799, 8.196], [7.675, 1.204, 0.849], [9.203, 1.282, 2.929], [10.472, 8.629, 6.556], [4.695, 4.608, 6.804], [3.876, 9.824, 0.696], [10.435, 0.92, 0.606], [5.471, 7.817, 1.579], [4.978, 0.101, 6.185], [4.531, 4.338, 9.475], [6.836, 3.246, 9.807], [8.403, 7.782, 8.15], [10.871, 6.3, 4.149], [3.117, 6.808, 2.982], [3.081, 6.308, 5.609], [0.696, 6.744, 7.544], [6.646, 9.033, 7.23], [0.966, 3.113, 9.23], [1.725, 7.78, 0.93], [0.117, 3.65, 3.518]], "Si": [[7.744, 4.324, 3.336], [1.424, 2.688, 3.617], [10.024, 0.916, 4.286], [6.032, 4.637, 10.02], [2.277, 6.532, 10.845], [10.506, 5.09, 3.105], [6.938, 6.875, 4.65], [4.791, 9.301, 1.96], [9.049, 3.263, 6.048], [9.043, 0.661, 1.442], [2.127, 1.967, 8.849], [4.848, 1.041, 4.876], [3.817, 4.169, 8.056]], "Ti": [[3.945, 4.117, 5.114], [2.085, 10.375, 4.063], [6.617, 7.029, 7.748], [3.647, 7.715, 4.596], [2.955, 9.344, 9.89], [4.863, 9.544, 7.19], [10.187, 7.813, 8.394], [10.489, 2.439, 10.352], [1.332, 7.212, 2.763], [7.938, 9.74, 8.49], [7.637, 2.179, 8.608], [6.308, 1.415, 2.194], [0.623, 10.182, 7.367]]}}, "run_times": ["melt and quench on the learned potential PET-MAD-S 1.6 (with VASP's single points, to correct its pressure), 4 runs (96 to 102 atoms): 7,144 to 7,929 s each on 4 vCPUs (AMD EPYC).", "r²SCAN+rVV10 relaxation in VASP, 6 runs (96 to 102 atoms): 396 to 1,461 s each on 16 vCPUs (AMD EPYC, Intel Xeon).", "r²SCAN response to a field in VASP, 4 runs (96 to 102 atoms): 834 to 1,687 s each on 16 vCPUs (AMD EPYC, Intel Xeon).", "r²SCAN+rVV10 force constants in VASP, 4 runs (96 to 102 atoms): 812 to 1,068 s each on 16 vCPUs (AMD EPYC, Intel Xeon).", "r²SCAN+rVV10 elastic constants in VASP, 5 runs (96 to 102 atoms): 1,096 to 5,237 s each on 16 vCPUs (AMD EPYC, Intel Xeon).", "HSE06 levels in VASP, 4 runs (96 to 102 atoms): 163 to 293 s each on 16 vCPUs (AMD EPYC, Intel Xeon).", "r²SCAN optical spectrum in VASP, 4 runs (96 to 102 atoms): 532 to 1,580 s each on 16 vCPUs (AMD EPYC, Intel Xeon).", "melt and quench on the learned potential PET-MAD-S 1.6, 2 runs (102 atoms): 4,267 to 4,796 s each on 4 vCPUs (Intel Xeon).", "r²SCAN+rVV10 elastic constants in VASP, with no result: 1,642 s on 16 vCPUs (AMD EPYC)."]}